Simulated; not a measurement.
{"formula": "FeRhP6", "space_group": "C2/m", "property": "electric field gradients and quadrupole couplings", "method": {"name": "r²SCAN", "program": "dft", "known_error": "In our tests on 74 crystals, none a known magnet or with a U, 83 quadrupole couplings lay typically 10% from the measured ones, but small ones can be far off, and in four salts with nearly degenerate d orbitals Fe's Mössbauer splittings were mostly 1.6 to 3 times too large."}, "notes": ["The gradients are for atoms at rest. Vzz is the tensor's principal value of largest size. A site's number counts its element's sites in the structure's order.", "At Rh, P1, P2, P3 and P4, a coarser mesh of k-points may change the gradient by up to a quarter, or by 0.04 × 10²¹ V/m² where it is small.", "The gradients are those of the magnetic state, whose order, uneven filling of the orbitals or slight distortion can give a site a gradient or an asymmetry that the structure's symmetry forbids. Where it makes a site's atoms differ, the largest is given.", "The remaining notes are on the crystal's structure and ground state.", "r²SCAN puts the magnetic metals Cr, Fe and Co too low in energy beside many of their compounds, so one that has been made can seem unstable, most of all where that element is among its competing phases.", "r²SCAN can give a metal moments that are too large, or that the real one lacks, and can choose the wrong order."], "caution": "Some of these results are doubtful; see the notes after them.", "values": {"sites": {"Fe": {"Vzz_1e21_V_per_m2": 5.78, "asymmetry": 0.35, "Vzz_axis": "at 64° to its shortest bond (to P)"}, "Rh": {"Vzz_1e21_V_per_m2": 3.05, "asymmetry": 0.53}, "P1": {"Vzz_1e21_V_per_m2": 4.91, "asymmetry": 0.99}, "P2": {"Vzz_1e21_V_per_m2": -5.73, "asymmetry": 0.7}, "P3": {"Vzz_1e21_V_per_m2": -5.39, "asymmetry": 0.83}, "P4": {"Vzz_1e21_V_per_m2": -5.48, "asymmetry": 0.77}}}, "structure": {"cell": {"a": 11.128, "b": 7.9, "c": 7.885, "beta": 134.78}, "sites": [["Fe", "4e", 0.25, 0.25, 0], ["Rh", "4f", 0.25, 0.25, 0.5], ["P", "4i", 0.138, 0, 0.2807], ["P", "4i", 0.1458, 0, 0.9971], ["P", "8j", 0.0078, 0.3543, 0.6502], ["P", "8j", 0.1463, 0.3579, 0.1383]], "relaxed_in": "r²SCAN", "starting_structure": "a calculated one from the Alexandria database"}, "ground_state": {"method": "r²SCAN", "program": "dft", "energy_above_hull_meV_per_atom": 44, "magnetic_order": "antiferromagnetic"}, "notes_on_the_results": {"notes": ["By Löwdin's projections, Fe's d orbitals hold 6.97 electrons, and dxy + dx²−y² − (dxz + dyz)/2 − dz² is +0.20, with z along the axis of Vzz. These counts move charge from anions to cations, so they compare only between sites with like neighbours, and to about 0.03 electron. A positive imbalance makes Vzz more positive, but uneven p orbitals, which aren't counted, often outweigh it.", "Where the asymmetry is near 1, Vzz's sign and axis say little.", "The remaining notes are on the crystal's structure and ground state.", "The ground state's bands, in r²SCAN, touch or overlap only slightly, and that functional can close a real gap."]}, "run_times": {"this_property": ["r²SCAN single point with electric field gradients, 2 runs (32 atoms, spin-polarised): 78 s (108 k-points) and 79 s (200 k-points) on 16 vCPUs (AMD EPYC).", "r²SCAN single point (32 atoms, 210 k-points, spin-polarised): 1.8 min on 16 vCPUs (AMD EPYC).", "Together these used 70 vCPU-minutes."]}}